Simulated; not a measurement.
{"formula": "LiErW2O8", "space_group": "P2/c", "property": "large polarons", "method": {"name": "r²SCAN, by Fröhlich's model and Feynman's solution of it, from the band masses, the Born charges and the vibrations at Γ", "program": "our DFT code", "known_error": "In our tests on six simple semiconductors and halides, the electrons' coupling lay within 20% of the value that follows from measurements in five (listed by Devreese, arXiv:cond-mat/0004497) and was half of it in CuCl (whose measured phonon we took from memory), and holes, edges of d or f bands and compounds of Pb, Bi or Po weren't tested; none of those tests used our PAW files with 4f in the core."}, "notes": ["Spin–orbit coupling is left out. Where an edge is made of the levels of W, other than s levels, it can change that carrier's mass severalfold, and the other values change with the mass.", "With 4f held in the core, the band edges are those of the other electrons, and the real crystal may have a 4f level between them.", "Masses are in electron masses, at the polar phonons' energy from each band edge, and α is the Fröhlich coupling. The model leaves out short-range forces, which can trap a carrier whatever its α.", "Here k is in the reciprocal vectors of the cell that is given.", "The remaining notes are on the crystal's structure and ground state.", "Er is calculated as trivalent, with its 4f electrons held in the core, so their moment and levels are left out. Its PAW file is pslibrary's, regenerated with an added f projector that was set by agreement with VASP.", "The gap in r²SCAN is usually too narrow, but the 4f levels that are left out, above all Pr's and Tb's, can really lie inside a wide gap, and make the real one narrower still.", "The ground state's values with spin–orbit coupling are our DFT code's without it, plus the changes that VASP finds in r²SCAN, since our DFT code can't add it with our PAW files that hold 4f electrons in the core."], "structure": {"cell": {"a": 4.97, "b": 5.845, "c": 10.838, "beta": 114.23}, "sites": [["Li", "2e", 0, 0.2657, 0.25], ["Er", "2f", 0.5, 0.6892, 0.25], ["W", "4g", 0.2657, 0.181, 0.0169], ["O", "4g", 0.1513, 0.1079, 0.5964], ["O", "4g", 0.2275, 0.3739, 0.1354], ["O", "4g", 0.2848, 0.3675, 0.89], ["O", "4g", 0.35, 0.089, 0.3869]], "relaxed_in": "r²SCAN", "starting_structure": "a calculated one from the Materials Project"}, "values": {"electron_frohlich_coupling": 7.84, "electron_polaron_binding_meV": null, "electron_polaron_mass_m_e": null, "hole_frohlich_coupling": 6.45, "hole_polaron_binding_meV": null, "hole_polaron_mass_m_e": null, "mean_longitudinal_polar_phonon_meV": 50}, "ground_state": {"method": "r²SCAN", "program": "our DFT code", "energy_above_hull_meV_per_atom": 0, "magnetic_order_without_4f_moments": "none"}, "notes_on_the_results": {"notes": ["ε∞ is 4.07 and ε₀ is 18.1, and 1/ε∞ − 1/ε₀, as a mean over directions, is 0.189. The longitudinal polar modes that screen most lie between 15 and 114 meV. One mean stands for them only roughly.", "Electrons, at the zone-boundary point k = (0, 0.5, 0): the conductivity mass is 5.3, and α uses ⟨√m⟩² = 5.0. Summed over the polar modes, α is 7.84, and with a mean phonon of 50 meV the length √(ħ/2mω) is 3.9 Å. The polaron is bound by 472 meV, and its mass is 170. With the band's anisotropy, the coupling adds to the polaron's mass, to first order, as α = 8.73 would in a round band. By direction and band, the masses run from about 2.8 to 10 or more, so one mass stands for them only roughly. The polaron's binding and mass count as no value, since so strongly coupled a carrier may well trap itself and hop, which a large polaron's model doesn't describe.", "Holes, at the zone-boundary point k = (0.5, 0, 0): the conductivity mass is 3.4, and α uses ⟨√m⟩² = 3.5. Summed over the polar modes, α is 6.45, and with a mean phonon of 51 meV the length √(ħ/2mω) is 4.7 Å. The polaron is bound by 371 meV, and its mass is 46. With the band's anisotropy, the coupling adds to the polaron's mass, to first order, as α = 7.70 would in a round band. By direction and band, the masses run from about 1.9 to 11 or more, so one mass stands for them only roughly. The polaron's binding and mass count as no value, since so strongly coupled a carrier may well trap itself and hop, which a large polaron's model doesn't describe. Another valley at Γ, 0.14 eV further from the gap, is left out.", "Each band within 0.12 eV of an edge is calculated out to 0.4 Å⁻¹ from it, and interpolated smoothly between the calculated directions. The conductivity mass is from the carriers' mean squared speed in those bands, by Boltzmann's weights. Their kT is set to two fifths of the phonons' energy, so that a parabolic band's current would be carried at that energy.", "For the coupling and the range of masses, a band is taken as a parabola in each direction, which understates α and the polaron's mass where it flattens further out. Where it doesn't reach the phonons' energy, the parabola is fitted where it comes nearest to that, and is rough. In the coupling, a split-off band counts by its Boltzmann factor at 300 K, or is left out if it's over 0.04 eV away and flat in some direction. A polaron's mass is the conductivity mass times the factor that Feynman's whole solution gives for the ellipsoid that best fits its band."]}, "run_times": {"this_property": ["Our DFT code, r²SCAN DFPT Γ-point phonons, permittivity and Born charges with their ground state (24 atoms, 36 k-points): 12 min on 16 vCPUs (AMD EPYC).", "Our DFT code, r²SCAN single point with band energies, 2 runs (24 atoms, 36 k-points, bands at 105 k-points): 13 to 16 s each on 16 vCPUs (AMD EPYC).", "Our DFT code, r²SCAN single point with band energies, 3 runs (24 atoms, 36 k-points): from 15 s (bands at 11 k-points) to 17 s (bands at 19 k-points) on 4 vCPUs (AMD EPYC), summing to 49 s.", "Together these used 3.5 vCPU-hours."]}}